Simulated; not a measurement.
{"formula": "ScTa4Ru5", "space_group": "P4/mmm", "property": "optical response and colour of a metal", "method": {"name": "r²SCAN", "program": "dft", "known_error": "In our tests on 21 metals, its reflectance near 633 nm missed the measured one by 4 percentage points in the median, but by 19 to 28 in copper, TiN and AuAl₂, and in an earlier test by 38 in VN."}, "notes": ["The spectrum is that of independent particles, without local fields or spin–orbit coupling. The free electrons' damping isn't calculated, but taken as 0.1 eV. The transitions between bands are smeared by 0.1 eV, and their lifetimes, which would smooth peaks and dips, are left out.", "A reflectance is a flat surface's at normal incidence, and the colour is that of its mirror reflection in daylight. They and ε are means over polarisations. The film is free-standing and has that mean ε, and the sunlight is AM1.5G. The sphere is far smaller than the wavelength, and a value for a range is a mean over photon energy. The dip is the lowest clear local minimum from 390 to 750 nm, and its place is only rough.", "These are the figures of the magnetic order that is given, and can change much with that order. The plasma energy and colour can be far off if the moments are false.", "The lowest plasmon is taken as the first energy at which ε₁ rises through zero with an ε₂ under 2, or under 5 if that zero is sharp. The strongest peak of energy loss can lie far higher. Over 8 eV ε₁ often grazes zero, so the plasmon can be many eV wide, and another zero could have counted. Its energy hasn't been tested against measurement.", "The remaining notes are on the crystal's structure and ground state.", "The magnetic orders were compared without spin–orbit coupling, which is strong on Ru, and can change which is lowest."], "caution": "The crystal's structure or ground state is in some doubt; see the notes after the results.", "values": {"unscreened_plasma_energy_of_free_electrons_eV": 4.33, "least_unscreened_plasma_energy_over_polarisations_eV": 2.68, "polarisation_of_plasmon_and_onset": "across c", "lowest_plasmon_eV": 15.75, "interband_onset_eV": null, "reflectance_percent": {"450 nm": 53, "550 nm": 49, "633 nm": 47, "650 nm": 47}, "permittivity_at_633_nm": {"ε1": 11, "ε2": 18}, "dip_in_reflectance": {"wavelength_nm": 720, "reflectance_percent": 46}, "interband_ε2": {"0.5 eV": 92, "0.75 eV": 44, "1 eV": 25, "1.25 eV": 22, "1.5 eV": 18, "2 eV": 18, "3 eV": 27, "5 eV": 14}, "colour_CIELAB": {"L*": 76, "a*": -1, "b*": -4, "C*": 5}, "sunlight_absorbed_by_an_opaque_piece_percent": 44, "daylight_through_a_10_nm_film_percent": 20, "width_of_hyperbolic_range_eV": 0.0, "absorption_of_a_small_sphere_in_water_um2_per_um3": {"400 to 700 nm": 8.1, "700 to 1350 nm": 6.1}, "mean_interband_ε2_from_800_to_2500_nm": 34}, "structure": {"cell": {"a": 3.171, "c": 15.774}, "sites": [["Sc", "1a", 0, 0, 0], ["Ta", "2g", 0, 0, 0.2009], ["Ta", "2g", 0, 0, 0.4006], ["Ru", "1d", 0.5, 0.5, 0.5], ["Ru", "2h", 0.5, 0.5, 0.1065], ["Ru", "2h", 0.5, 0.5, 0.3025]], "relaxed_in": "r²SCAN", "starting_structure": "a calculated one from the Alexandria database"}, "ground_state": {"method": "r²SCAN", "program": "dft", "energy_above_hull_meV_per_atom": 58, "magnetic_order": "ferromagnetic", "kind_of_order_is_decided_in_this_method": false}, "notes_on_the_results": {"notes": ["The free electrons' plasma energy is 4.33 eV (5.0 across c and 2.7 along c). The plasmon is given for light polarised across c, where the crystal conducts best. That polarisation's ε₁ first rises through zero at 1.46 eV, but with an ε₂ of 19 that is too damped to count as a plasmon. The lowest zero that is sharp, or has little loss, is the plasmon at 15.75 eV.", "Up to 8 eV, the mean ε₂ of the transitions between bands has a local peak of 27 at 3.0 eV. For light polarised across c, the ε₂ of the transitions between bands is already over 1 at 0.3 eV, the lowest energy that is looked at, so no onset is given. A clear window, in which it stays under 1 just above the plasmon, is looked for only where the plasmon lies under 5 eV.", "At 633 nm, depending on the polarisation, it reflects 46% across c and 49% along c, a contrast of 3 points.", "Between 0.5 and 5 eV, a small sphere of it in water absorbs with its most prominent peak at 1.53 eV, where its cross-section for each volume is 8.1 μm² per μm³ and ε is 2.4 + 17i for the polarisation that absorbs most. By 5 eV that cross-section has risen further, to 37. The sphere's plasmon needs ε₁ near −3.5 and a small ε₂.", "From 3.47 eV to 3.64 eV, ε₁ is negative for one polarisation and positive for another, and that is the widest of several such stretches. But to count as hyperbolic it has to be larger in size than ε₂ in both, and no such range is 0.05 eV wide. Within that stretch it comes nearest at 3.56 eV, where ε is 0.93 + 21i across c and −0.25 + 21i along c.", "The remaining notes are on the crystal's structure and ground state.", "The magnetic order is undecided, since the lowest states are too close to rank with confidence. DFT often gives a metal weak moments that the real one lacks, so this one's may not be real."]}, "run_times": {"this_property": ["r²SCAN single point with independent-particle optics (10 atoms, 576 k-points, 288-point k-mesh for the optics, 174 bands, k·p interpolation between the k-points, spin-polarised): 85 s on 16 vCPUs (AMD EPYC)."]}}